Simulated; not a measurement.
{"formula": "In2BiP", "space_group": "I-42d", "property": "electron–phonon coupling and superconductivity", "method": {"name": "An attempt at harmonic phonons and their coupling to the electrons by linear response in r²SCAN, without spin–orbit coupling", "program": "dft", "known_error": "In our tests on 39 superconductors it gave 0.3 to 5.5 times the measured transition temperature, and typically 1.3 times, on 20 its λ was typically 1.5 times the value inferred from experiment, and a few metals that hardly superconduct, or don't, got transitions of up to 12 K."}, "notes": ["The run wasn't on the structure given, but on the one to which it relaxes again in r²SCAN without dispersion forces."], "caution": "The crystal's structure or ground state is in some doubt; see the notes after the results.", "values": {"electron_phonon_coupling_lambda": null, "superconducting_temperature_K": null}, "structure": {"cell": {"a": 6.316, "c": 12.427}, "sites": [["In", "8d", 0.2927, 0.25, 0.125], ["Bi", "4a", 0, 0, 0], ["P", "4b", 0, 0, 0.5]], "relaxed_in": "r²SCAN+rVV10", "starting_structure": "a calculated one from the Alexandria database"}, "ground_state": {"method": "r²SCAN+rVV10", "program": "dft", "energy_above_hull_meV_per_atom": 37, "magnetic_order": "none"}, "notes_on_the_results": {"notes": ["No value is given. On its mesh of k-points, and without spin–orbit coupling, r²SCAN gives it a gap of about 0.2 eV, so the linear response wasn't started. The crystal may be a semiconductor, or a semimetal whose small pockets that mesh misses.", "The remaining notes are on the crystal's structure and ground state.", "The ground state's bands, in r²SCAN+rVV10, touch or overlap only slightly, and that functional can close a real gap."]}, "run_times": {"this_property": ["r²SCAN single point, 2 runs (8 atoms): 4 s (36 k-points) and 12 s (147 k-points) on 4 vCPUs.", "r²SCAN relaxation (8 atoms, 75 k-points, 4 steps): 9 s on 4 vCPUs (AMD EPYC).", "Together these used 1.7 vCPU-minutes."]}}